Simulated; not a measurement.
{"formula": "C17H17N3O2", "space_group": "Pc", "property": "spin–orbit splittings at the band edges", "method": {"name": "r²SCAN with spin–orbit coupling", "program": "dft", "known_error": "In our tests on 11 semiconductors with no atom heavier than tellurium, r²SCAN's split-off energies were typically 5% under the measured ones (in Carrier and Wei, arXiv:cond-mat/0403409), while its gaps are usually too narrow, and its spin splittings have had only one test against measurement (Sakano et al., arXiv:1205.3005)."}, "notes": ["The bands, and so the gap, were made self-consistent with spin–orbit coupling, with no atom moved.", "Coordinates of k are in the reciprocal axes of the conventional cell.", "The remaining notes are on the crystal's structure and ground state.", "In a crystal of molecules, the gap in r²SCAN+rVV10 was typically 35 to 45% narrower than by G₀W₀ in our tests."], "structure": {"cell": {"a": 9.707, "b": 7.428, "c": 10.902, "beta": 117.21}, "sites": [["C", "2a", 0, 0.0357, 0], ["C", "2a", 0.0194, 0.0861, 0.6042], ["C", "2a", 0.1952, 0.3251, 0.2973], ["C", "2a", 0.2599, 0.2833, 0.4368], ["C", "2a", 0.2897, 0.3494, 0.2337], ["C", "2a", 0.3902, 0.2273, 0.9602], ["C", "2a", 0.4142, 0.227, 0.7415], ["C", "2a", 0.4206, 0.2665, 0.5146], ["C", "2a", 0.4496, 0.332, 0.3102], ["C", "2a", 0.4803, 0.196, 0.8824], ["C", "2a", 0.4978, 0.2219, 0.6643], ["C", "2a", 0.5145, 0.2917, 0.4495], ["C", "2a", 0.7765, 0.2477, 0.1828], ["C", "2a", 0.8607, 0.1943, 0.329], ["C", "2a", 0.8843, 0.3203, 0.435], ["C", "2a", 0.9198, 0.0194, 0.3644], ["C", "2a", 0.9615, 0.259, 0.5731], ["H", "2a", 0.0462, 0.1708, 0.0242], ["H", "2a", 0.0827, 0.0443, 0.7111], ["H", "2a", 0.0706, 0.339, 0.2384], ["H", "2a", 0.1842, 0.2619, 0.4838], ["H", "2a", 0.239, 0.3846, 0.1251], ["H", "2a", 0.2701, 0.2575, 0.8894], ["H", "2a", 0.2944, 0.2681, 0.6926], ["H", "2a", 0.3951, 0.1124, 0.0245], ["H", "2a", 0.4397, 0.3434, 0.0282], ["H", "2a", 0.5245, 0.3536, 0.2622], ["H", "2a", 0.6391, 0.2829, 0.5104], ["H", "2a", 0.6816, -0.0104, 0.1288], ["H", "2a", 0.6914, 0.1279, 0.9007], ["H", "2a", 0.781, 0.462, 0.8115], ["H", "2a", 0.8134, 0.4438, 0.9813], ["H", "2a", 0.9025, 0.0748, 0.7831], ["H", "2a", 0.9758, 0.3531, 0.6543], ["O", "2a", 0.6405, 0.1827, 0.7192], ["O", "2a", 0.7767, 0.4033, 0.142], ["N", "2a", 0.6281, 0.1426, 0.9537], ["N", "2a", 0.6974, 0.1128, 0.0937], ["N", "2a", 0.8371, 0.4946, 0.41]], "relaxed_in": "r²SCAN+rVV10", "starting_structure": "a measured one from the Crystallography Open Database"}, "values": {"r²SCAN_gap_without_the_coupling_eV": 2.38, "r²SCAN_gap_with_the_coupling_eV": 2.38, "valence_top_at": "zone-boundary point k = (0.5, 0, 0)", "conduction_bottom_at": "Γ", "valence_spin_splitting_meV": 0, "valence_spin_splitting_coefficient_α_eV_Å": "under 0.05", "conduction_spin_splitting_meV": 0, "conduction_spin_splitting_coefficient_α_eV_Å": "under 0.05"}, "ground_state": {"method": "r²SCAN+rVV10", "program": "dft", "energy_above_hull_meV_per_atom": 187, "magnetic_order": "none"}, "notes_on_the_results": {"notes": ["Without the coupling, neither edge is a threefold level that lies clear of the other bands, so no split-off energy is given.", "Spins at the valence edge: the band's two branches lie within 1 meV of each other. Near the zone-boundary point k = (0.5, 0, 0) they have no splitting that is linear in k, or one with a coefficient under 0.05 eV Å.", "Spins at the conduction edge: the band's two branches lie within 1 meV of each other. Near Γ they have no splitting that is linear in k, or one with a coefficient under 0.05 eV Å.", "The remaining notes are on the crystal's structure and ground state.", "Its volume ends 5% smaller than in the measured structure from which it began. The calculation leaves out thermal and zero-point expansion."]}, "run_times": {"this_property": ["r²SCAN single point, 2 runs (78 atoms): 16 s (16 k-points) and 43 s (64 k-points) on 16 vCPUs (Intel Xeon).", "r²SCAN single point with band energies, 2 runs (78 atoms, 16 k-points): 42 s (bands at 23 k-points) and 65 s (bands at 57 k-points) on 16 vCPUs (Intel Xeon).", "r²SCAN+SOC single point with band energies (78 atoms, 16 k-points, with a search for the band edges over many further k-points): 1.9 min on 16 vCPUs (AMD EPYC).", "Together these used 74 vCPU-minutes."]}}